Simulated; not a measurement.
{"formula": "MgSn5Te6", "space_group": "C2/m", "property": "point defect", "of": {"defect": "Te vacancy", "site": ["Te", "8j", 0.2408, 0.1602, 0.2406]}, "method": {"name": "HSE06 supercell at one k-point, with the atoms held where r²SCAN+rVV10 left them after a search in PBEsol, and corrected for its size", "program": "VASP 6.6.1, with our DFT code for the band gap and the permittivities, our DFT code for the step to the valence-band top, and pydefect 0.10.1 for the correction", "known_error": "Seven anion vacancies' levels were 0.5 eV from measured ones on average. Any check of this hybrid's levels against measurement, here or in the notes, used r²SCAN's step from the supercell's highest filled level to the valence-band top. None was repeated with the hybrid's own step, which is used here. That step is calculated in our DFT code, and is taken to be the same in VASP."}, "caution": "Some of these results are doubtful; see the notes after them.", "values": {"host_band_gap_eV": 0.38, "stable_charges": [2, 0], "further_charges_may_be_stable": true, "transition_levels": [{"charges": "+2/0", "above_valence_band_eV": 0.19, "below_conduction_band_eV": 0.19}]}, "structure": {"cell": {"a": 7.681, "b": 13.292, "c": 7.7, "beta": 109.5}, "sites": [["Mg", "2a", 0, 0, 0], ["Sn", "2d", 0, 0.5, 0.5], ["Sn", "4g", 0, 0.3329, 0], ["Sn", "4h", 0, 0.166, 0.5], ["Te", "4i", 0.2407, 0, 0.7546], ["Te", "8j", 0.2408, 0.1602, 0.2406]], "relaxed_in": "r²SCAN+rVV10", "starting_structure": "a calculated one from the Alexandria database"}, "ground_state": {"method": "r²SCAN+rVV10", "program": "our DFT code", "energy_above_hull_meV_per_atom": 20, "magnetic_order": "none"}, "notes_on_the_results": {"notes": ["Charges from +2 to 0 were calculated, in a supercell of 48 atoms whose images lie 11.7 Å apart. There, at one mean-value k-point, away from Γ, VASP relaxed eight defect structures with PBEsol, and then, with r²SCAN+rVV10, the best at each charge that the defect held. A relaxation stops, often at its first step in the second functional, once it is predicted to gain under 4 meV more in the first or 8 meV in the second, and that gain is counted. One that runs out of steps may have up to 50 meV left. The size correction (after Kumagai and Oba) uses a static permittivity of over 200, from our DFT code's perturbation theory with r²SCAN. That functional gives this crystal a direct gap of only 0.47 eV, so the permittivity is a rough one, from a coarse k-mesh that avoids the points of high symmetry. Of two sites it is on the one that is lowest at a charge of +2, by 0.37 eV in PBEsol. Its other charges were started only there, and on another site its levels may differ.", "VASP then ran HSE06 on three of the defect's structures and on the perfect cell, with the atoms held. Those are the states that were stable in r²SCAN or might become so, and the hybrid hasn't tested any other charge. The valence-band top is the perfect cell's highest level, moved by HSE06's own step from its k-point to the true top, and the gap of 0.4 eV is HSE06's by our DFT code. These values leave out spin–orbit coupling, which narrows the ground state's gap by 0.05 eV. The step from the perfect cell's highest filled level to the valence-band top is 0.69 eV, by two HSE06 runs in our DFT code on r²SCAN+rVV10's structures: the perfect supercell at its one k-point, and the crystal's own cell on a k-mesh. Having only one k-point shifts that level, usually downwards through the exact exchange, and counting the step from it cancels that error.", "As the Fermi level rises through the gap, the defect's charge goes from +2 to 0. (+2/0) lies 0.19 eV above the valence-band top and 0.19 eV below the conduction-band bottom. It takes more than one electron at once (negative U), and there the charge +1 lies 0.11 eV higher. No negative state was found to be stable in the gap.", "Counting from the valence-band top, the study from r²SCAN+rVV10's energies, in the same gap, has (+2/0) at 0.15 eV. Not all of that study's levels are settled.", "At a charge of +2, its nearest Mg (at first 3.02 Å away) moves about 0.35 Å outwards, and its 5 nearest Sn (at first 3.14 to 3.26 Å away) move by under 0.05 Å on average. At a charge of 0, its nearest Mg (at first 3.02 Å away) moves about 0.25 Å outwards, and its 5 nearest Sn (at first 3.14 to 3.26 Å away) move by up to 0.6 Å inwards.", "No run was made at a negative charge, since the search stops where PBEsol shows no level of the defect's own for more electrons, so such a state isn't ruled out. That near the valence-band top, and at so high a charge, (+2/0) may not lie in the gap at all, given the error of the correction for the cell's size.", "The remaining notes are on the crystal's structure and ground state.", "In r²SCAN+rVV10, a gap as narrow as this crystal's is often half the real one, or less."]}, "run_times": {"this_property": ["Our DFT code, r²SCAN single point, 2 runs (12 atoms): 15 s (3×3×3 k-mesh) and 33 s (96 k-points) on 4 vCPUs (Intel Xeon).", "Our DFT code, r²SCAN single point with band energies, 2 runs (12 atoms, 4×4×4 k-mesh): 13 s (bands at 95 k-points) and 14 s (bands at 58 k-points) on 16 vCPUs.", "Our DFT code, r²SCAN single point with band energies, 2 runs (12 atoms): 27 s (63 k-points, bands at 4 k-points) and 33 s (4×4×4 k-mesh, bands at 22 k-points) on 4 vCPUs (Intel Xeon).", "Our DFT code, HSE06 single point with band energies, 2 runs (12 atoms, 36 k-points): 3.5 min (bands at 6 k-points) and 5.2 min (bands at 5 k-points) on 16 vCPUs (Intel Xeon).", "Our DFT code, r²SCAN DFPT permittivity and Born charges with their ground state (12 atoms, 3×3×3 k-mesh): 4.3 min on 16 vCPUs (Intel Xeon).", "Our DFT code, r²SCAN DFPT Γ-point phonons with their ground state (12 atoms, 3×3×3 k-mesh): 57 s on 16 vCPUs (Intel Xeon).", "pydefect, finite-size charge corrections, 9 runs: 2 to 3 s each on 4 vCPUs (AMD EPYC), summing to 22 s.", "Our DFT code, HSE06 single point of the perfect supercell for the step to the valence-band top (48 atoms, 1 k-point): 27 s on 16 vCPUs (Intel Xeon).", "Our DFT code, HSE06 single point with band edges for the step to the valence-band top (12 atoms, 64 k-points): 30 s on 16 vCPUs (Intel Xeon).", "Its runs, timed or not, include those on the perfect crystal, and the semilocal search for the defect's structures."]}}